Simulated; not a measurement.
{"formula": "Sr3CrV2O9", "space_group": "P-3m1", "property": "magnetic ordering temperature, exchange couplings and magnons", "method": {"name": "r²SCAN linear response, with a classical Monte Carlo", "program": "The DFT code and UppASD 6.0.2"}, "notes": ["The spins are turned slightly, with all the electrons free to relax, and the energy is mapped on E = −Σ J e·e over pairs of unit vectors, so a positive J favours parallel spins.", "The response leaves out the U with which the crystal was relaxed.", "The Curie–Weiss temperature is much rougher than an ordering temperature, and can have the wrong sign where couplings compete.", "A coupling's neighbours are the number of such pairs that an atom of its first site has, on average.", "The remaining notes are on the crystal's structure and ground state.", "r²SCAN+U can choose the wrong magnetic order, or give one to a crystal that really has none."], "caution": "Some of these results are doubtful; see the notes after them.", "values": {"curie_temperature_K": 197, "mean_field_temperature_K": 261, "curie_weiss_temperature_K": -66, "model_keeps_the_order": true, "magnon_bandwidth_meV": 500, "spin_wave_stiffness_meV_Å2": 551, "exchange_stiffness_pJ_per_m": 2.6, "mean_spins_with_what_they_induce_μB": {"Cr": 2.7, "V": 0.35}, "chief_couplings": [{"pair": "Cr–V", "distance_Å": 3.82, "neighbours": 6, "spins": "opposed", "J_meV": -9.3}, {"pair": "Cr–V", "distance_Å": 5.46, "neighbours": 6, "spins": "opposed", "J_meV": -3.2}, {"pair": "V–V", "distance_Å": 3.88, "neighbours": 3, "spins": "parallel", "J_meV": 8.6}, {"pair": "V–V", "distance_Å": 5.43, "neighbours": 6, "spins": "parallel", "J_meV": 0.7}, {"pair": "Cr–Cr", "distance_Å": 5.43, "neighbours": 6, "spins": "parallel", "J_meV": -1.4}, {"pair": "Cr–Cr", "distance_Å": 6.66, "neighbours": 2, "spins": "parallel", "J_meV": -1.6}, {"pair": "Cr–Cr", "distance_Å": 8.59, "neighbours": 12, "spins": "parallel", "J_meV": 1.3}]}, "structure": {"cell": {"a": 5.429, "c": 6.656}, "sites": [["Sr", "1a", 0, 0, 0], ["Sr", "2d", "1/3", "2/3", 0.3328], ["Cr", "1b", 0, 0, 0.5], ["V", "2d", "1/3", "2/3", 0.8287], ["O", "3e", 0.5, 0, 0], ["O", "6i", 0.1698, 0.8302, 0.6716]], "relaxed_in": "r²SCAN+U (U = 1 eV on Cr and 1 eV on V)", "starting_structure": "a calculated one from the Alexandria database"}, "ground_state": {"method": "r²SCAN+U", "program": "dft", "energy_above_hull_meV_per_atom": 40, "magnetic_order": "ferrimagnetic"}, "notes_on_the_results": {"notes": ["An oxide or a halide without a gap is often a false metal, whose couplings can be far from the real crystal's.", "In this calculation it is a metal.", "All of one atom's couplings add up to: Cr +75.3, V +63.0 meV. In such a sum each counts as positive where it favours this order. The model fades them out between 12 and 24 Å, and each sum is of the faded ones, though the chief couplings are given whole. In the model, parallel spins lie 50 meV per spin above this order, with the structure held.", "In the model this order is stable against every small turn, so no spiral, canting or other order lies lower.", "Pairs with the small moments of V carry 89% of the couplings. Such moments change their size as they turn, which the model leaves out, so the temperatures are rough. In a ferrimagnet the Curie–Weiss temperature describes only the susceptibility far above the transition, and says little about the transition itself.", "The magnons are from linear spin-wave theory without anisotropy. Their stiffness is the geometric mean of three principal values that run from 440 to 840 meV Å². The higher magnons would be broadened by the electrons' spin flips.", "The response is on a k-mesh of 486 points, with a smearing of 0.1 eV.", "A metal's distant couplings converge slowly. In our test on 142 metals of up to 16 atoms, by the force theorem, a k-mesh 1.5 times as fine, with the couplings faded out by 36 Å, changed the mean-field temperature by a median 1%. It changed those stiffnesses and magnon speeds that we would give as values by a median 3%, and one in ten by over 14%, and it reversed the order's stability against small turns in 9 of the metals.", "The remaining notes are on the crystal's structure and ground state.", "The crystal comes out as a metal with its U, which suits insulators: a U favours moments, and an order of charges or orbitals that would open a gap can be missed."]}, "run_times": {"this_property": ["r²SCAN single point (15 atoms, 90 k-points, spin-polarised, light settings): 39 s on 4 vCPUs (Intel Xeon).", "r²SCAN single point with exchange couplings (15 atoms, 486 k-points, spin-polarised): 5.6 min on 8 vCPUs (Intel Xeon).", "UppASD, classical Heisenberg Monte Carlo temperature scan with the model's ground state and spin waves (3 spins and 1,530 couplings per cell, supercells of some thousands of spins): 5.7 min on 2 vCPUs (AMD EPYC).", "Together these used 59 vCPU-minutes."]}}